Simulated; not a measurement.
{"series": "Na in the voids of amorphous equal alloys of Ta", "what_changes": "the other metal", "about": "These values are gathered from the members' own records, and the series may have further members that aren't given here. A pair of members is compared in the methods that have both. The methods disagree on it if two put it in opposite orders, each by more than any stated margin, and it's otherwise too close to tell if one is within that margin. Signs are counted likewise. A percentage is null where the mean size is within the margin. Agreement between methods doesn't show that they're right.", "quantities": [{"quantity": "the mean solution energy of an extra atom that was put into a void, against its element, in eV", "methods_and_checks": ["Plane-wave PAW DFT, on paths that a learned potential proposed, in cells of 100 to 120 atoms that learned potentials quenched. The other methods are single points on them, and PBEsol's and RPBE's are scaled to their own volumes. This missed its check. In 16 scored cases in glasses of metals alone, the main method's mean barrier was on average 48% from the measured activation energy of diffusion (Hahn et al., 1987; Dörner and Mehrer, 1991; Sharma et al., 1994; Faupel et al., 2003; Rigoni et al., 2024), and too low in all, where our mark was 20%. So these single hops' barriers and rates shouldn't be taken for those of long-range diffusion. Changes between guests in one glass were off by a mean of 0.18 eV, or 65% of their measured size, and 8 of the 8 over 0.3 eV had the right sign. Ag's mean barrier in CuZr was 32% over a doubtful measurement that we had set aside beforehand. No solution energy was checked. Sites differ, so in nitrides and carbides a case's mean solution energy has a standard error of about 0.24 eV (34% of its typical size), and its mean barrier one of 0.23 eV (18%). In other hosts those are 0.16 eV (26%) and 0.18 eV (16%)."], "members": [{"member": "amorphous Co₅₀Ta₅₀"}, {"member": "amorphous Ni₅₀Ta₅₀", "note": "In 5 of 6 places it took a host atom's site.", "r²SCAN": 3.26, "PBEsol": 3.34, "RPBE": 3.24}, {"member": "amorphous Cu₅₀Ta₅₀", "note": "In 5 of 6 places it took a host atom's site. Its record has doubts on 1 of 6 places.", "r²SCAN": 2.41, "PBEsol": 2.51, "RPBE": 2.4}, {"member": "amorphous Ru₅₀Ta₅₀", "note": "In 2 of 6 places it took a host atom's site.", "r²SCAN": 2.75, "PBEsol": 2.84, "RPBE": 2.8}]}, {"quantity": "the mean barrier of the lowest single hop that was found from where it came to rest, in eV", "methods_and_checks": ["Plane-wave PAW DFT, on paths that a learned potential proposed, in cells of 100 to 120 atoms that learned potentials quenched. The other methods are single points on them, and PBEsol's and RPBE's are scaled to their own volumes. This missed its check. In 16 scored cases in glasses of metals alone, the main method's mean barrier was on average 48% from the measured activation energy of diffusion (Hahn et al., 1987; Dörner and Mehrer, 1991; Sharma et al., 1994; Faupel et al., 2003; Rigoni et al., 2024), and too low in all, where our mark was 20%. So these single hops' barriers and rates shouldn't be taken for those of long-range diffusion. Changes between guests in one glass were off by a mean of 0.18 eV, or 65% of their measured size, and 8 of the 8 over 0.3 eV had the right sign. Ag's mean barrier in CuZr was 32% over a doubtful measurement that we had set aside beforehand. No solution energy was checked. Sites differ, so in nitrides and carbides a case's mean solution energy has a standard error of about 0.24 eV (34% of its typical size), and its mean barrier one of 0.23 eV (18%). In other hosts those are 0.16 eV (26%) and 0.18 eV (16%)."], "members": [{"member": "amorphous Co₅₀Ta₅₀"}, {"member": "amorphous Ni₅₀Ta₅₀", "note": "In 5 of 6 places it took a host atom's site.", "r²SCAN": 1.65, "PBEsol": 1.65, "RPBE": 1.47}, {"member": "amorphous Cu₅₀Ta₅₀", "note": "In 5 of 6 places it took a host atom's site. Its record has doubts on 1 of 6 places.", "r²SCAN": 1.18, "PBEsol": 1.16, "RPBE": 0.99}, {"member": "amorphous Ru₅₀Ta₅₀", "note": "In 2 of 6 places it took a host atom's site.", "r²SCAN": 1.64, "PBEsol": 1.66, "RPBE": 1.55}]}, {"quantity": "the mean energy at that hop's top, against the guest's element, in eV", "methods_and_checks": ["Plane-wave PAW DFT, on paths that a learned potential proposed, in cells of 100 to 120 atoms that learned potentials quenched. The other methods are single points on them, and PBEsol's and RPBE's are scaled to their own volumes. This missed its check. In 16 scored cases in glasses of metals alone, the main method's mean barrier was on average 48% from the measured activation energy of diffusion (Hahn et al., 1987; Dörner and Mehrer, 1991; Sharma et al., 1994; Faupel et al., 2003; Rigoni et al., 2024), and too low in all, where our mark was 20%. So these single hops' barriers and rates shouldn't be taken for those of long-range diffusion. Changes between guests in one glass were off by a mean of 0.18 eV, or 65% of their measured size, and 8 of the 8 over 0.3 eV had the right sign. Ag's mean barrier in CuZr was 32% over a doubtful measurement that we had set aside beforehand. No solution energy was checked. Sites differ, so in nitrides and carbides a case's mean solution energy has a standard error of about 0.24 eV (34% of its typical size), and its mean barrier one of 0.23 eV (18%). In other hosts those are 0.16 eV (26%) and 0.18 eV (16%)."], "members": [{"member": "amorphous Co₅₀Ta₅₀"}, {"member": "amorphous Ni₅₀Ta₅₀", "note": "In 5 of 6 places it took a host atom's site.", "r²SCAN": 4.91, "PBEsol": 4.99, "RPBE": 4.72}, {"member": "amorphous Cu₅₀Ta₅₀", "note": "In 5 of 6 places it took a host atom's site. Its record has doubts on 1 of 6 places.", "r²SCAN": 3.58, "PBEsol": 3.67, "RPBE": 3.39}, {"member": "amorphous Ru₅₀Ta₅₀", "note": "In 2 of 6 places it took a host atom's site.", "r²SCAN": 4.4, "PBEsol": 4.5, "RPBE": 4.35}]}]}